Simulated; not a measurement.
{"formula": "Ba3Fe2MoO9", "space_group": "P-3m1", "property": "magnetic ordering temperature, exchange couplings and magnons", "method": {"name": "r²SCAN linear response, with a classical Monte Carlo", "program": "The DFT code and UppASD 6.0.2", "known_error": "On insulators it came within a fifth of the measured ordering temperature for 10 of 16 in our first test, but within a quarter for only 3 of 11 in a second, where it gave 0.5 to 5 times the measured one."}, "notes": ["The spins are turned slightly, with all the electrons free to relax, and the energy is mapped on E = −Σ J e·e over pairs of unit vectors, so a positive J favours parallel spins.", "The magnons are from linear spin-wave theory without anisotropy.", "The response is on a k-mesh of 100 points, with 162 empty bands and a smearing of 0.05 eV.", "The response leaves out the U with which the crystal was relaxed.", "The Curie–Weiss temperature is much rougher than an ordering temperature, and can have the wrong sign where couplings compete.", "A coupling's neighbours are the number of such pairs that an atom of its first site has, on average.", "With the same couplings, quantum spins S would have mean-field and Curie–Weiss temperatures (S + 1)/S times as large as these classical ones.", "For Cr, Mn, Fe and Ni, r²SCAN's couplings are about 1.1 to 1.7 times too strong (judging by Alaei et al., arXiv:2504.15764). Classical spins order too low, which partly hides that in the temperature.", "The remaining notes are on the crystal's structure and ground state.", "In our tests on oxides, the gap in r²SCAN with a U missed measured ones by 0.5 eV on average, and was about as often too wide as too narrow.", "r²SCAN+U can choose the wrong magnetic order, or give one to a crystal that really has none."], "values": {"neel_temperature_K": 466, "mean_field_temperature_K": 938, "curie_weiss_temperature_K": -947, "model_keeps_the_order": true, "magnon_bandwidth_meV": 103, "fastest_magnon_speed_km_per_s": 38, "slowest_magnon_speed_km_per_s": 16, "mean_spins_with_what_they_induce_μB": {"Fe": 4.72}, "chief_couplings": [{"pair": "Fe–Fe", "distance_Å": 3.89, "neighbours": 3, "spins": "opposed", "J_meV": -79.5}, {"pair": "Fe–Fe", "distance_Å": 5.71, "neighbours": 6, "spins": "parallel", "J_meV": -0.22}, {"pair": "Fe–Fe", "distance_Å": 8.24, "neighbours": 3, "spins": "opposed", "J_meV": -1.9}]}, "measured": ["Measured on Ba3Fe2MoO9 (hexagonal perovskite, P63/mmc): Néel temperature 160 K."], "structure": {"cell": {"a": 5.706, "c": 7.012}, "sites": [["Ba", "1a", 0, 0, 0], ["Ba", "2d", "1/3", "2/3", 0.3296], ["Fe", "2d", "1/3", "2/3", 0.8525], ["Mo", "1b", 0, 0, 0.5], ["O", "3e", 0.5, 0, 0], ["O", "6i", 0.1598, 0.8402, 0.658]], "relaxed_in": "r²SCAN+U (U = 2.5 eV on Fe and 2.7 eV on Mo)", "starting_structure": "a calculated one from the Alexandria database"}, "ground_state": {"method": "r²SCAN+U", "program": "dft", "energy_above_hull_meV_per_atom": 0, "magnetic_order": "antiferromagnetic"}, "notes_on_the_results": {"notes": ["In this calculation it is an insulator.", "All of one atom's couplings add up to: Fe +242 meV. In such a sum each counts as positive where it favours this order. The model fades them out between 7 and 14 Å, and each sum is of the faded ones, though the chief couplings are given whole. In the model, parallel spins lie 244 meV per spin above this order, with the structure held.", "In the model this order is stable against every small turn, so no spiral, canting or other order lies lower."]}, "run_times": {"this_property": ["r²SCAN single point (15 atoms, 100 k-points, spin-polarised, light settings): 18 s on 4 vCPUs (AMD EPYC).", "r²SCAN single point with exchange couplings (15 atoms, 100 k-points, spin-polarised): 88 s on 16 vCPUs (AMD EPYC).", "UppASD, classical Heisenberg Monte Carlo temperature scan with the model's ground state and spin waves (2 spins and 113 couplings per cell, supercells of some thousands of spins): 29 s on 16 vCPUs (AMD EPYC).", "Together these used 32 vCPU-minutes."]}}